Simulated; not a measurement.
{"formula": "Mg14MnCrO16", "space_group": "Pmmm", "property": "phonon spectrum", "method": {"name": "harmonic phonons by finite displacements in r²SCAN+U", "program": "Our DFT code for the forces and phonopy 4.13 for the interpolation, with our own scripts for the force constants and sums", "known_error": "In our tests of r²SCAN, 11 of 136 crystals with a measured structure had an imaginary mode, and in 7 crystals whose lowest mode was at 20i to 73i cm⁻¹, VASP's lay within 9 cm⁻¹ of it."}, "notes": ["The force constants are from frozen waves at 8 distinct wavevectors, on a superlattice that is at least 8 Å across.", "The LO–TO splitting is from Born charges and ε∞ found by perturbation theory in our DFT code with PBEsol+U, on the crystal as relaxed in PBEsol+U, with a U of 2.8 eV on Cr and 3.9 eV on Mn, so the longitudinal modes and the highest frequency are less sure than the rest.", "The optical frequencies at Γ are without the shift of the longitudinal modes.", "The zone's boundary is listed only where a wave doubles the cell.", "But for a few atoms, the crystal's cell is nearly 16 copies of a smaller one.", "The smaller cell's bands and phonon branches are folded into this one's zone, so a gap may be direct, or a state or mode lie at Γ, only by that folding.", "The dispersion's lines are in the reciprocal axes of the conventional cell, and run from Γ up to the wave that doubles the primitive cell. A point with * is interpolated, which is least sure for the lowest branches, and can make a real mode imaginary. At ζ = 0 the longitudinal modes have their shift for that direction. On a superlattice under 10 Å across, a low mode with * can be off by half or more, as one was in our test of HfVGe. Only the lowest and the highest modes are listed, and … stands for the rest.", "A negative frequency is an imaginary one.", "Wavevectors q are in the reciprocal axes of the conventional cell.", "The remaining notes are on the crystal's structure and ground state.", "In our tests on oxides, the gap in r²SCAN with a U missed measured ones by 0.5 eV on average, and was about as often too wide as too narrow.", "r²SCAN+U can choose the wrong magnetic order, or give one to a crystal that really has none."], "caution": "Some of these results are doubtful; see the notes after them.", "structure": {"cell": {"a": 4.22, "b": 8.42, "c": 8.57}, "sites": [["Mg", "1a", 0, 0, 0], ["Mg", "1e", 0, 0.5, 0], ["Mg", "2o", 0.5, 0.2501, 0], ["Mg", "2p", 0.5, 0.2518, 0.5], ["Mg", "2s", 0.5, 0, 0.2474], ["Mg", "2t", 0.5, 0.5, 0.2461], ["Mg", "4u", 0, 0.252, 0.2464], ["Mn", "1c", 0, 0, 0.5], ["Cr", "1g", 0, 0.5, 0.5], ["O", "1b", 0.5, 0, 0], ["O", "1d", 0.5, 0, 0.5], ["O", "1f", 0.5, 0.5, 0], ["O", "1h", 0.5, 0.5, 0.5], ["O", "2m", 0, 0.2478, 0], ["O", "2n", 0, 0.257, 0.5], ["O", "2q", 0, 0, 0.2438], ["O", "2r", 0, 0.5, 0.2346], ["O", "4v", 0.5, 0.2498, 0.2512]], "relaxed_in": "r²SCAN+U (U = 1.7 eV on Mn and 1 eV on Cr)", "starting_structure": "a calculated one from the Materials Project"}, "values": {"has_imaginary_modes": true, "most_imaginary_frequency_cm-1": -64, "most_imaginary_at": "q = (1/2, 0, 1/2)", "highest_frequency_cm-1": 689, "optical_frequencies_at_gamma_cm-1": [172, 173, 175, 184, 208, 209, 212, 218, 225, 227, 241, 244, 254, 259, 268, 269, 280, 285, 287, 289, 294, 299, 311, 313, 315, 318, 321, 324, 328, 328, 329, 334, 342, 348, 349, 351, 353, 354, 358, 365, 366, 371, 372, 377, 383, 385, 389, 391, 395, 398, 401, 404, 407, 407, 410, 412, 412, 412, 415, 421, 423, 431, 434, 435, 435, 438, 443, 445, 451, 452, 460, 464, 466, 473, 480, 488, 490, 494, 500, 505, 508, 512, 535, 544, 544, 556, 570, 575, 592, 604, 608, 620, 634], "highest_longitudinal_frequency_at_gamma_cm-1": 688, "frequencies_at_zone_boundary_cm-1": {"q = (1/2, 0, 1/2)": [-64, 173, 184, 200, 209, 214, 227, 235, 242, 251, 254, 258, 260, 263, 265, 265, 267, 267, 267, 272, 272, 273, 274, 276, 276, 277, 289, 297, 317, 321, 326, 328, 332, 335, 338, 340, 345, 345, 346, 350, 352, 353, 357, 358, 360, 360, 363, 364, 365, 375, 377, 384, 387, 388, 390, 391, 394, 395, 398, 402, 405, 419, 421, 421, 428, 431, 433, 439, 440, 447, 467, 469, 474, 475, 482, 483, 484, 493, 494, 495, 502, 514, 514, 543, 566, 568, 572, 580, 580, 581, 586, 595, 612, 618, 631, 640], "q = (1/2, 1/2, 1/2)": [-55, 174, 190, 197, 218, 222, 229, 229, 232, 233, 233, 242, 245, 249, 250, 250, 266, 267, 268, 271, 274, 276, 281, 284, 284, 299, 308, 309, 310, 312, 313, 315, 325, 329, 340, 341, 341, 355, 356, 364, 374, 374, 374, 376, 376, 378, 381, 381, 382, 384, 384, 385, 387, 391, 394, 395, 396, 397, 403, 405, 405, 414, 414, 414, 415, 421, 423, 425, 426, 437, 454, 459, 461, 462, 464, 466, 466, 476, 479, 505, 526, 530, 532, 536, 536, 539, 558, 560, 588, 593, 615, 617, 618, 623, 642, 645], "q = (1/2, 1/2, 0)": [44, 177, 194, 199, 216, 217, 223, 235, 238, 244, 247, 248, 250, 251, 251, 256, 257, 259, 261, 269, 269, 275, 280, 284, 285, 293, 294, 294, 298, 319, 319, 329, 331, 332, 338, 339, 343, 344, 344, 345, 348, 353, 357, 363, 371, 375, 375, 378, 381, 383, 384, 389, 392, 393, 398, 399, 399, 400, 401, 404, 405, 410, 414, 415, 418, 420, 448, 451, 453, 453, 457, 457, 458, 458, 466, 466, 474, 474, 475, 519, 522, 526, 531, 531, 555, 563, 574, 576, 578, 580, 609, 610, 612, 614, 628, 641], "q = (1/2, 0, 0)": [58, 170, 177, 199, 208, 218, 223, 229, 231, 241, 242, 254, 255, 257, 258, 261, 262, 262, 266, 268, 268, 274, 293, 301, 302, 305, 307, 314, 315, 315, 320, 323, 326, 326, 331, 333, 333, 334, 340, 343, 347, 349, 349, 351, 352, 353, 361, 365, 367, 371, 374, 378, 384, 390, 390, 394, 397, 407, 408, 414, 414, 417, 418, 418, 419, 422, 429, 434, 445, 450, 453, 459, 464, 465, 485, 492, 493, 503, 504, 526, 535, 539, 544, 554, 559, 560, 569, 572, 577, 578, 582, 590, 605, 607, 620, 630], "q = (0, 0, 1/2)": [107, 108, 111, 112, 155, 156, 182, 192, 205, 216, 221, 224, 225, 241, 251, 254, 257, 260, 270, 272, 272, 290, 293, 301, 304, 305, 305, 315, 317, 321, 322, 327, 328, 332, 345, 348, 348, 354, 357, 358, 359, 361, 366, 379, 383, 383, 386, 387, 390, 391, 392, 397, 399, 401, 401, 402, 406, 409, 411, 412, 420, 421, 424, 428, 428, 430, 434, 436, 439, 441, 442, 454, 461, 474, 477, 478, 481, 487, 492, 496, 501, 505, 507, 516, 529, 533, 535, 538, 540, 565, 585, 615, 620, 639, 643, 689], "q = (0, 1/2, 0)": [111, 114, 116, 117, 171, 175, 197, 200, 201, 203, 203, 210, 229, 241, 247, 253, 263, 267, 273, 276, 276, 277, 291, 296, 300, 301, 303, 306, 312, 315, 323, 325, 336, 338, 340, 341, 344, 346, 348, 356, 359, 359, 373, 377, 379, 383, 384, 387, 387, 389, 395, 398, 399, 399, 406, 407, 408, 409, 411, 413, 416, 419, 424, 425, 426, 426, 432, 434, 435, 436, 447, 459, 468, 472, 472, 474, 476, 480, 498, 501, 506, 515, 517, 519, 521, 529, 533, 535, 556, 558, 599, 600, 626, 626, 677, 685], "q = (0, 1/2, 1/2)": [132, 132, 139, 140, 150, 151, 167, 174, 209, 214, 224, 231, 244, 247, 247, 254, 257, 264, 276, 277, 281, 282, 283, 288, 288, 293, 300, 300, 302, 303, 307, 308, 336, 342, 342, 347, 349, 354, 358, 361, 374, 375, 376, 377, 379, 382, 388, 391, 392, 395, 395, 397, 400, 401, 401, 404, 405, 405, 407, 407, 410, 411, 420, 423, 427, 431, 433, 437, 438, 438, 449, 451, 457, 472, 472, 476, 477, 491, 496, 500, 514, 517, 519, 520, 520, 523, 532, 538, 555, 558, 565, 567, 659, 661, 677, 677]}, "dispersion_cm-1": {"(ζ, 0, 0)": {"ζ = 0": [0, 0, 0, 172, 173, 175, 184, 208, 209, 212, 218, 225, 227, 241, 244, 253, 259, "…", 604, 608, 620, 634, 681], "ζ = 1/4*": [111, 115, 138, 184, 185, 197, 198, 204, 221, 233, 236, 243, 246, 250, 252, "…", 608, 608, 624, 635, 663], "ζ = 1/2": [58, 170, 177, 199, 208, 218, 223, 229, 231, 241, 242, 254, 255, 257, 258, "…", 590, 605, 607, 620, 630]}, "(0, ζ, 0)": {"ζ = 0": [0, 0, 0, 172, 173, 175, 184, 208, 209, 212, 218, 225, 228, 241, 244, 253, 259, "…", 604, 608, 620, 634, 688], "ζ = 1/4*": [59, 61, 89, 156, 161, 181, 182, 201, 212, 218, 219, 221, 229, 237, 248, "…", 596, 618, 623, 658, 688], "ζ = 1/2": [111, 114, 116, 117, 171, 175, 197, 200, 201, 203, 203, 210, 229, 241, 247, "…", 600, 626, 626, 677, 685]}, "(0, 0, ζ)": {"ζ = 0": [0, 0, 0, 172, 173, 176, 184, 208, 209, 212, 218, 225, 227, 241, 244, 253, 259, "…", 604, 608, 620, 634, 679], "ζ = 1/4*": [57, 57, 80, 151, 153, 178, 188, 206, 216, 216, 216, 225, 229, 231, 247, "…", 612, 614, 634, 636, 684], "ζ = 1/2": [107, 108, 111, 112, 155, 156, 182, 192, 205, 216, 221, 224, 225, 241, 251, "…", 615, 620, 639, 643, 689]}}, "density_of_states": {"bin_width_cm-1": 40, "percent_of_modes": [0, 0, 1, 1, 4, 6, 10, 10, 11, 14, 16, 8, 5, 6, 4, 2, 2, 0], "percent_imaginary": 0.1}, "mean_frequency_cm-1": null, "zero_point_energy_meV_per_atom": null, "vibrational_entropy_J_per_K_mol_atoms": null, "isochoric_heat_capacity_J_per_K_mol_atoms": null}, "ground_state": {"method": "r²SCAN+U", "program": "our DFT code", "energy_above_hull_meV_per_atom": 47, "magnetic_order": "antiferromagnetic"}, "notes_on_the_results": {"notes": ["There are imaginary modes at 2 of the 8 wavevectors that were calculated. The lowest calculated mode is 64i cm⁻¹ at q = (1/2, 0, 1/2). It has 82% of its kinetic energy on O and 18% on Mg. O moves furthest. So the crystal would distort at 0 K, unless zero-point motion prevents it. Heat can make such a structure stable, which harmonic phonons can't show.", "The sums over the modes don't count as values, since they need every mode to be real. With every imaginary mode taken as a real one of the same size, the sums over the zone give a mean frequency of 381 cm⁻¹, a zero-point energy of 70.8 meV per atom, and at 298 K an entropy of 14.8 and a heat capacity of 18.8 J/(K·mol of atoms).", "The forces are those of its calculated antiferromagnetic order at 0 K.", "The remaining notes are on the crystal's structure and ground state.", "The lowest calculated mixture of competing phases rests on the fitted energy of Mn, with which that metal's compounds are usually off by 0.1 eV for each of its atoms, and seldom by over 0.3. Alloys and other metal-rich compounds of Mn are left out in r²SCAN+U, and one of them might lower the mixture.", "In rougher runs, whose k-points may differ, another magnetic order lies only 0.2 meV per Mn or Cr atom below the one that is given, and has a gap in r²SCAN+U that is about 0.5 eV narrower."]}, "run_times": {"this_property": ["Our DFT code, r²SCAN+U single point, 145 runs (spin-polarised): from 34 s (64 atoms, 48 k-points) to 5.8 min (128 atoms, 24 k-points) on 16 vCPUs, summing to 6.7 h.", "Our DFT code, PBEsol+U single point, 3 runs (64 atoms, spin-polarised): from 10 s (16 k-points) to 27 s (90 k-points) on 16 vCPUs, summing to 61 s.", "Our DFT code, PBEsol+U search for the lowest filling of the orbitals (64 atoms, 6 k-points, spin-polarised, light settings): 47 s on 4 vCPUs (Intel Xeon).", "Our DFT code, PBEsol+U relaxation (64 atoms, 16 k-points, spin-polarised, 6 steps): 36 s on 16 vCPUs (Intel Xeon).", "Our DFT code, PBEsol+U single point with band energies, 3 runs (64 atoms, 90 k-points, spin-polarised): from 32 s (bands at 11 k-points) to 2.1 min (bands at 47 k-points) on 16 vCPUs, summing to 3.5 min.", "Our DFT code, PBEsol+U DFPT permittivity and Born charges with their ground state (64 atoms, 36 k-points, further k-points of its own for the field's response, spin-polarised): 4.7 min on 16 vCPUs (Intel Xeon).", "phonopy, phonon spectrum and thermal properties from given force constants (32 atoms): 17 s on 4 vCPUs (Intel Xeon).", "phonopy, phonon density of states from given force constants (32 atoms): 3 s on 4 vCPUs (Intel Xeon).", "phonopy, phonon dispersion from given force constants (32 atoms): 2 s on 4 vCPUs (Intel Xeon).", "Together these used 109 vCPU-hours."]}}